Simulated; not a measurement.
{"formula": "Li2TlCrBr6", "space_group": "R3", "property": "band gap", "method": {"name": "HSE06, without phonons or spin–orbit coupling, but for the values that name the coupling", "program": "dft", "known_error": "In our tests on 44 magnetic insulators of 3d metals, HSE06 missed the measured gap, mostly an edge of absorption, by 0.7 eV on average, and was usually too wide."}, "notes": ["The least direct gap is taken within one spin.", "HSE06's band edges were sought on its k-mesh, at points where the ground state's bands lie at or near their edges, and where its own levels pointed to a narrower gap. So a place that symmetry doesn't fix is usually taken from those bands, and is only rough.", "That is with the moments along c, and is only an estimate, since a magnet's band edges may be other states in the two methods.", "Coordinates of k are in the reciprocal axes of the conventional cell.", "The remaining notes are on the crystal's structure and ground state.", "r²SCAN+U+rVV10 can choose the wrong magnetic order, or give one to a crystal that really has none."], "caution": "The crystal's structure or ground state is in some doubt; see the notes after the results.", "values": {"band_gap_eV": 2.27, "gap_type": "indirect", "valence_top_at": "zone-boundary point k = (0, 0, 1.5)", "conduction_bottom_at": "zone-boundary point k = (0.5, 0, 0.5)", "least_direct_gap_eV": 2.42, "least_direct_gap_at": "near k = (0.33, 0.03, 0.52)", "band_gap_with_spin_orbit_eV": 2.23, "sizes_of_the_largest_moments_within_atomic_spheres_μB": {"Cr": 2.94}}, "structure": {"cell": {"a": 6.901, "c": 19.283}, "sites": [["Li", "3a", 0, 0, 0], ["Li", "3a", 0, 0, 0.4771], ["Tl", "3a", 0, 0, 0.1888], ["Cr", "3a", 0, 0, 0.6668], ["Br", "9b", 0.0163, 0.5965, 0.254], ["Br", "9b", 0.0318, 0.349, 0.4057]], "relaxed_in": "r²SCAN+U+rVV10 (U = 1 eV on Cr)", "starting_structure": "a calculated one from the Alexandria database"}, "ground_state": {"method": "r²SCAN+U+rVV10", "program": "dft", "energy_above_hull_meV_per_atom": 69, "band_gap_eV": 1.54, "band_gap_with_spin_orbit_eV": 1.5, "magnetic_order": "ferromagnetic", "kind_of_order_is_decided_in_this_method": false}, "notes_on_the_results": {"notes": ["Both edges belong to the majority spin.", "The gap with spin–orbit coupling is HSE06's, less the 0.04 eV that the coupling takes from the gap in r²SCAN+U+rVV10 on this structure.", "The remaining notes are on the crystal's structure and ground state.", "Started from a learned potential's guess instead, DFT relaxes the crystal into another form, with space group R-3 and 28.52 Å³ per atom, which is 35 meV per atom lower, and which the energy above the hull doesn't count.", "The magnetic order is undecided, since the lowest states are too close to rank with confidence.", "The gap depends on the order: in r²SCAN+U+rVV10 and on the same k-points, another state, with opposed spins and no net moment, has a gap that is 0.07 eV wider."]}, "run_times": {"this_property": ["HSE06 single point with band energies (10 atoms, 3×3×3 k-mesh, bands at 5 k-points, spin-polarised): 36 s on 16 vCPUs (Intel Xeon)."]}}